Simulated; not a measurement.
{"formula": "Ca2Pd3SnGe4", "space_group": "P-4m2", "property": "orbital make-up of the electronic states", "method": {"name": "r²SCAN, with Löwdin's projections of the states", "program": "our DFT code", "known_error": "In our tests on 61 crystals, our DFT code and VASP agreed within 0.05 eV on a centre and 1 point on a share nine times in ten, but another choice of orbitals often changes a share by 10 to 60% of itself, and typically moves a centre by 0.1 eV, or by 0.3 for an early metal's d and 0.7 for a metal's p."}, "notes": ["Our DFT code projects the states on free atoms' orbitals, made orthogonal by Löwdin's method, and our own script averages over energy, so counts and shares are approximate.", "A shell's centre is the mean energy of the middle 80% of its filled states, over all its element's atoms, and its marks are the means around their 10% and 90% points. Its count includes its share of the bonds, so a formally empty shell has one too.", "Energies are from the Fermi level, and states are counted down to −12 eV, or −17 for Sn 5s, Sn 5p, Ge 4s and Ge 4p. A shell may have gaps between its marks, so its centre is a mean and needn't be a level. Weight in a distant band can pull a mark far out, and the centre too.", "Densities of states are of both spins, and are converged to about 5%, except beside narrow peaks and in dips. Those at the Fermi level are averaged over about 0.1 eV, so beside a steep edge they take in its tail.", "The rest of the states lies in shells that aren't named, such as most elements' outer s, or in no orbital, as between the atoms. Most metals' empty p shells aren't projected on, so their neighbours' counts and shares take in part of that weight.", "The empty d shell of Ca is projected on for the shares, and not for the counts.", "The d shell of Ca is wide enough to take in part of the neighbours' states, so its weight at the Fermi level can be too high.", "These states are calculated without spin–orbit coupling, which would split Sn 5p."], "values": {"filled_shells": {"Pd 4d": {"electrons_per_atom": 9.3, "centre_eV": -3.54, "lower_mark_eV": -5.1, "upper_mark_eV": -1.8}, "Sn 5s": {"electrons_per_atom": 1.3, "centre_eV": -8.14, "lower_mark_eV": -11.2, "upper_mark_eV": -2.5}, "Sn 5p": {"electrons_per_atom": 2.6, "centre_eV": -4.26, "lower_mark_eV": -9.5, "upper_mark_eV": -1.1}, "Ge 4s": {"electrons_per_atom": 1.5, "centre_eV": -8.63, "lower_mark_eV": -11.0, "upper_mark_eV": -2.3}, "Ge 4p": {"electrons_per_atom": 3.0, "centre_eV": -3.21, "lower_mark_eV": -6.7, "upper_mark_eV": -0.6}}, "states_at_the_fermi_level_per_eV_per_atom": 0.33, "mean_states_per_eV_per_atom_in_ranges_from_the_fermi_level": {"−1.5 to 0 eV": 0.46, "−0.3 to 0 eV": 0.41, "0 to 0.3 eV": 0.29, "0 to 1.5 eV": 0.28}, "shares_at_the_fermi_level_percent": {"Ge 4p": 47, "Pd 4d": 19, "Ca 3d": 14, "Ge 4s": 6, "Sn 5p": 4, "Sn 5s": 1, "the rest": 8}, "states_at_the_fermi_level_per_eV_per_atom_of_its_element": {"Ca 3d": 0.24, "Pd 4d": 0.22, "Sn 5s": 0.035, "Sn 5p": 0.14, "Ge 4s": 0.051, "Ge 4p": 0.39}}, "structure": {"cell": {"a": 4.202, "c": 11.183}, "sites": [["Ca", "2g", 0, 0.5, 0.2609], ["Pd", "1a", 0, 0, 0], ["Pd", "2g", 0, 0.5, 0.6281], ["Sn", "1b", 0.5, 0.5, 0], ["Ge", "1c", 0.5, 0.5, 0.5], ["Ge", "1d", 0, 0, 0.5], ["Ge", "2g", 0, 0.5, 0.8456]], "relaxed_in": "r²SCAN", "starting_structure": "a calculated one from the Alexandria database"}, "ground_state": {"method": "r²SCAN", "program": "our DFT code", "energy_above_hull_meV_per_atom": 59, "magnetic_order": "none"}, "notes_on_the_results": {"notes": ["Within 1.5 eV of the Fermi level the density of states, per eV and atom and averaged over about 0.1 eV, is highest (0.52) at −1.05 eV. Within 1.5 eV of the Fermi level it is lowest (0.23) at +0.35 eV."]}, "run_times": {"this_property": ["Our DFT code, r²SCAN single point with density of states, 2 runs (10 atoms, 324 k-points, 1,536-point k-mesh for the density of states): 38 to 39 s each on 16 vCPUs (AMD EPYC).", "Of these, the runs added for the analysis of the shells (methods run: r²SCAN) used 10 vCPU-minutes.", "Of these, the runs added for the analysis of the Fermi level (methods run: r²SCAN) used 10 vCPU-minutes.", "A calculation may also rest on runs that weren't added for it."]}}